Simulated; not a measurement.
{"what": "The passage of one K atom through monolayer 1H-MoSe₂ with a vacancy of one Mo and all its six Se neighbours.", "series": ["Metals through monolayer 1H-MoSe₂ with a vacancy of one Mo and all its six Se neighbours (the metal changes)", "K through openings in monolayer 1H-MoSe₂ (the opening changes)"], "method": "Plane-wave PAW DFT in our DFT code, with a smooth cutoff about 450 eV, Gaussian smearing of 0.01 eV, a dipole correction and a search for lower electronic states at each minimum and top. Structures, and every value that names no other method, are from r²SCAN+rVV10 on Γ alone, at its own lattice constant. The values of HSE06+rVV10, rev-vdW-DF2, RPBE are single points at those structures, and not their own minima or saddles. HSE06's rVV10 has our DFT code's own fitted damping. RPBE has no dispersion. Each value under energies includes the change that r²SCAN+rVV10 gave on a Γ-centred 3×3 k-mesh. The periodic cell is neutral, with one guest, and the sheet free-standing, with no substrate, metal film or field. Energies are static, with no zero-point or thermal terms, and with collinear spin and no spin–orbit coupling.", "search": "The learned potential PET-MAD-S 1.6 proposed the structures: it dropped the atom on up to ten spots of each face (or of one, where they're alike) and put it at 16 random places in the sheet, all within 3.9 Å of the defect's middle, and relaxed 5 ways through, of which 1 had its minima relaxed in DFT. The minima and tops given here were then relaxed in r²SCAN+rVV10, with every atom free and the cell fixed, the tops by a climbing elastic band. The atom was also dropped into the widest channel in r²SCAN+rVV10 itself. The path is the lowest over all those hops, which may be joined through copies by symmetry. Hops that looked far lower than the highest weren't climbed. No path was tried on which the atom stays behind in place of one of the sheet's, so a lower route may exist.", "lab_check": "The barriers are unchecked, as we found no measured one for a metal's passage through a known opening. Against related measurements, mostly on supported sheets or bulk crystals, r²SCAN+rVV10 missed two of our marks. Taking a top under the free atom's energy plus 0.3 eV as passable, it gave 4 of 5 reported outcomes (3 of them inferred with DFT's help), but not the only one that was blocked, Au at bilayer silica. For K on graphene it gave a binding 46% (0.46 eV) stronger, and a height just over 7% lower, than those on graphite, against marks of 25% and 7%. It met our marks on 6 bond lengths in graphene's holes (1.2% off on average; 4 are EXAFS fits of N-doped carbon powders) and on adatoms' sites and magnetism (5 of 6 right, but not Co's site).", "known_errors": "The search can miss a lower path or minimum. A second one, with other random starts and twice the effort, moved 5 of 58 random cases' barriers by over 0.1 eV: one down by 0.4 eV (53%), and four up by 8 to 14%. Another learned potential led DFT to a barrier over 0.1 eV lower in 2 of 27 (by 4 to 5%), and to such a deeper minimum in 1 of 28 (by 7% of its binding). Cells about twice as large moved 10 barriers by 0.05 eV on average (1.5% of their mean, but 45% of the smallest), and their binding energies by up to 7%, though the cases that depend most on the k-mesh weren't among them. In 4 cases VASP, on the same structures, differed by up to 0.02 eV in the barrier (at most 8%) and up to 0.13 eV in the binding energy (29% of that one).", "definitions": "A minimum counts if the guest has pulled none of the sheet's atoms from its place and lies within 4.7 Å of the defect's axis, or else only where no other was found. A landing is the lowest such one that an atom dropped from that side relaxed into, which can lie within the sheet, or at which the proposed paths stopped at over 2.2 Å from the middle on that side, if the way from there has the same top. A barrier is the path's top over that landing, so it leaves out the energy to get away again afterwards. The binding energy is the free atom's and the empty sheet's, less that of the deepest minimum that counts, which needn't lie on the path. A height is over the sheet's middle plane, as that lies about the atom. The solid metal is bcc K.", "empty_sheet": {"cell": "Mo26Se48", "unstrained_lattice_constant_A": 3.304, "faces_are_alike": true, "widest_straight_channel_radius_to_the_nuclei_A": 3.23, "cell_moment_muB": {"r²SCAN+rVV10": 4.0, "HSE06+rVV10": 4.0, "rev-vdW-DF2": 0.01, "RPBE": 4.0}, "highest_filled_and_lowest_empty_level_from_the_upper_vacuum_eV": {"r²SCAN+rVV10": [-5.34, -5.01], "HSE06+rVV10": [-5.64, -4.82]}, "about": "This is the lowest form that was found from starts near the plain cut. One whose atoms have hopped to other sites could be lower.", "largest_move_as_the_opening_relaxed_A": 0.41}, "free_atom_moment_muB": {"r²SCAN+rVV10": 1.0, "HSE06+rVV10": 1.0, "rev-vdW-DF2": 1.0, "RPBE": 1.0}, "outcome": "In r²SCAN+rVV10 the opening holds the atom 1.8 eV more tightly than the perfect sheet does, so getting away costs more than passing.", "energies": {"barrier_from_above_eV": {"r²SCAN+rVV10": 0.97, "HSE06+rVV10": 0.83, "rev-vdW-DF2": 0.84, "RPBE": 1.03}, "binding_energy_eV": {"r²SCAN+rVV10": 3.44, "HSE06+rVV10": 3.12, "rev-vdW-DF2": 3.38, "RPBE": 3.07}, "top_over_the_free_atom_eV": {"r²SCAN+rVV10": -2.47, "HSE06+rVV10": -2.29, "rev-vdW-DF2": -2.54, "RPBE": -2.04}, "deepest_minimum_over_the_solid_metal_eV": {"r²SCAN+rVV10": -2.52}, "top_over_the_solid_metal_eV": {"r²SCAN+rVV10": -1.55}, "deepest_minimum_over_an_adatom_on_the_perfect_sheet_eV": {"r²SCAN+rVV10": -1.83, "HSE06+rVV10": -1.54, "rev-vdW-DF2": -2.11, "RPBE": -2.2}, "top_over_an_adatom_on_the_perfect_sheet_eV": {"r²SCAN+rVV10": -0.86, "HSE06+rVV10": -0.71, "rev-vdW-DF2": -1.27, "RPBE": -1.17}}, "agreement": {"barrier_from_above": "The 4 functionals span 0.20 eV (21% of r²SCAN+rVV10's value), and agree on the sign.", "binding_energy": "The 4 functionals span 0.37 eV (11% of r²SCAN+rVV10's value), and agree on the sign.", "top_over_the_free_atom": "The 4 functionals span 0.50 eV (20% of r²SCAN+rVV10's value), and agree on the sign."}, "rates": {"about": "log₁₀ of the passages a second of an atom at the upper landing, by Arrhenius's law with an assumed, and not calculated, attempt frequency of 10¹³ per second. It leaves out getting away on the far side, and the atom's leaving by easier ways.", "at_100_C": {"r²SCAN+rVV10": -0.1, "HSE06+rVV10": 1.8, "rev-vdW-DF2": 1.7, "RPBE": -0.9, "spread_in_decades": 2.7}, "at_400_C": {"r²SCAN+rVV10": 5.7, "HSE06+rVV10": 6.8, "rev-vdW-DF2": 6.7, "RPBE": 5.3, "spread_in_decades": 1.5}}, "landing_from_above": {"height_A": 2.47, "nearest_neighbours_A": {"Se": [3.38, 3.38, 3.4]}, "guest_hirshfeld_moment_muB": 0.0, "guest_bader_charge_e": 0.86, "largest_move_of_a_sheet_atom_A": 0.17, "cell_moment_muB": {"r²SCAN+rVV10": 1.0, "HSE06+rVV10": 1.0, "rev-vdW-DF2": 1.0, "RPBE": 1.0}, "highest_filled_and_lowest_empty_level_from_the_upper_vacuum_eV": {"r²SCAN+rVV10": [-5.1, -4.94], "HSE06+rVV10": [-5.4, -4.93]}}, "top_of_the_path": {"height_A": -0.01, "nearest_neighbours_A": {"Mo": [3.29, 3.3, 3.31, 3.31, 3.33, 3.33]}, "guest_hirshfeld_moment_muB": 0.0, "guest_bader_charge_e": 0.72, "largest_move_of_a_sheet_atom_A": 0.14, "cell_moment_muB": {"r²SCAN+rVV10": 1.0, "HSE06+rVV10": 1.0, "rev-vdW-DF2": 1.0, "RPBE": 1.0}, "highest_filled_and_lowest_empty_level_from_the_upper_vacuum_eV": {"r²SCAN+rVV10": [-5.48, -5.3], "HSE06+rVV10": [-5.8, -5.27]}, "energy_of_bending_the_sheet_alone_eV": 0.31}, "path": {"about": "From above to below, in r²SCAN+rVV10, without the finer mesh. Energies count from the landing from above, and the images' include the smearing's entropy.", "steps": [{"minimum_eV": 0.0, "height_A": 2.47, "nearest_neighbours_A": {"Se": [3.38, 3.38, 3.4]}}, {"hop": "climbed", "top_eV": 0.93, "images_height_A": [2.47, 1.89, 1.28, 0.63, -0.01, -0.66, -1.29, -1.9, -2.47], "images_eV": [0.0, 0.15, 0.52, 0.84, 0.93, 0.83, 0.51, 0.15, 0.0], "images_cell_moment_muB": [1.0, 1.0, 1.0, 1.0, 1.0, 1.0, 1.0, 1.0, 1.0]}, {"minimum_eV": 0.0, "height_A": -2.47, "nearest_neighbours_A": {"Se": [3.38, 3.38, 3.4]}}], "crosses_this_far_from_the_axis_A": 0.0}, "structures": {"about": "Cartesian positions in Å, from r²SCAN+rVV10, of the guest and of 24 of the sheet's atoms about its way.", "cell": [[14.866, 8.583, 0.0], [-14.866, 8.583, 0.0], [0.0, 0.0, 17.0]], "empty": ["Mo 3.23 -0.29 0.00", "Se 4.89 -0.98 1.68", "Se 4.89 -0.98 -1.68", "Se -2.96 1.71 1.56", "Se -2.96 1.71 -1.56", "Mo -1.33 2.95 0.00", "Se -1.60 4.72 1.68", "Se -1.60 4.72 -1.68", "Mo 1.36 2.97 0.00", "Se 2.98 1.72 1.58", "Se 2.98 1.72 -1.58", "Se 1.60 4.74 1.69", "Se 1.60 4.74 -1.69", "Mo -1.89 -2.66 0.00", "Se 0.00 -3.44 1.58", "Se 0.00 -3.44 -1.58", "Mo 1.86 -2.65 0.00", "Se 3.29 -3.75 1.69", "Se 3.29 -3.75 -1.68", "Se -3.30 -3.76 1.69", "Se -3.30 -3.76 -1.69", "Se -4.89 -0.98 1.68", "Se -4.89 -0.98 -1.68", "Mo -3.22 -0.32 0.00"], "landing_from_above": ["K -0.02 -0.01 2.47", "Mo 3.19 -0.39 0.00", "Se 4.89 -1.01 1.68", "Se 4.89 -1.02 -1.69", "Se -2.84 1.64 1.61", "Se -2.89 1.66 -1.59", "Mo -1.26 2.96 -0.01", "Se -1.56 4.74 1.68", "Se -1.57 4.75 -1.70", "Mo 1.26 2.94 -0.02", "Se 2.83 1.63 1.61", "Se 2.88 1.65 -1.60", "Se 1.57 4.74 1.67", "Se 1.57 4.75 -1.69", "Mo -1.95 -2.59 0.00", "Se 0.00 -3.28 1.60", "Se 0.01 -3.34 -1.58", "Mo 1.95 -2.59 0.00", "Se 3.34 -3.73 1.69", "Se 3.34 -3.73 -1.70", "Se -3.33 -3.73 1.69", "Se -3.34 -3.73 -1.71", "Se -4.90 -1.02 1.68", "Se -4.90 -1.02 -1.70", "Mo -3.20 -0.39 0.00"], "top_of_the_path": ["K -0.03 0.00 -0.01", "Mo 3.27 -0.42 0.00", "Se 4.93 -1.04 1.71", "Se 4.93 -1.04 -1.71", "Se -2.87 1.66 1.58", "Se -2.87 1.66 -1.58", "Mo -1.28 3.06 0.00", "Se -1.56 4.80 1.71", "Se -1.56 4.80 -1.71", "Mo 1.28 3.04 0.00", "Se 2.85 1.65 1.59", "Se 2.85 1.65 -1.59", "Se 1.56 4.79 1.70", "Se 1.56 4.79 -1.70", "Mo -2.01 -2.63 0.00", "Se 0.01 -3.30 1.59", "Se 0.01 -3.30 -1.59", "Mo 2.00 -2.64 0.00", "Se 3.37 -3.75 1.71", "Se 3.37 -3.75 -1.71", "Se -3.37 -3.75 1.71", "Se -3.37 -3.75 -1.71", "Se -4.94 -1.05 1.71", "Se -4.94 -1.05 -1.71", "Mo -3.30 -0.41 0.00"]}, "run_times": ["relaxation with r²SCAN+rVV10 in our DFT code (3 atoms): 7 s on 8 vCPUs (AMD EPYC).", "starting structures, relaxed by the learned potential PET-MAD-S 1.6 (74 atoms): 54 s on 4 vCPUs (AMD EPYC).", "r²SCAN+rVV10 relaxations in our DFT code, with searches for lower electronic states, 21 runs (74 to 75 atoms): 840 to 4,473 s each on 16 vCPUs (AMD EPYC, Intel Xeon).", "a search for resting places and paths, by the learned potential PET-MAD-S 1.6 (75 atoms): 972 s on 8 vCPUs (AMD EPYC).", "r²SCAN+rVV10 climbing elastic band in our DFT code, with a search for lower electronic states at its top (75 atoms): 7,282 s on 16 vCPUs (Intel Xeon).", "single points in our DFT code, with searches for lower electronic states, by r²SCAN+rVV10, rev-vdW-DF2, RPBE, 4 runs (1 to 75 atoms): 61 to 3,409 s each on 16 vCPUs (AMD EPYC, Intel Xeon).", "HSE06+rVV10 single point in our DFT code, started from r²SCAN+rVV10's, with searches for lower electronic states, 3 runs (74 to 75 atoms): 257 to 315 s each on one H100.", "single points in our DFT code, with searches for lower electronic states, by r²SCAN+rVV10 (74 atoms): 2,606 s on 16 vCPUs (Intel Xeon).", "HSE06+rVV10 single point in our DFT code, started from r²SCAN+rVV10's, with searches for lower electronic states (1 atoms): 13 s on one H200.", "r²SCAN+rVV10 relaxation of the solid metal in our DFT code (1 atoms): 17 s on 8 vCPUs (AMD EPYC)."]}